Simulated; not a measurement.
{"formula": "LiFe4CrO8", "space_group": "C2/m", "property": "Bader charges", "method": {"name": "r²SCAN+U (U = 2.5 eV on Fe and 1 eV on Cr), with Bader's analysis of the density", "program": "our DFT code", "known_error": "In our tests on over 100 crystals, our DFT code's and VASP's mean charges of an element differed by 0.01 e in the median, and by about 0.3 e at most, in perchlorates, where our DFT code's match a calculation with all the electrons."}, "notes": ["Sites are numbered by element in the order of the structure's list, and are given only where an element's atoms differ by 0.05 e or more.", "A Bader charge is not an oxidation state: in a salt it's usually smaller, and in an alloy it also counts how the atoms share the space.", "Our own script averages the atoms' charges, and gives any maximum of the density on a bond between two like atoms of a non-metal or metalloid to those atoms.", "The remaining notes are on the crystal's structure and ground state.", "In our tests on oxides, the gap in r²SCAN with a U missed measured ones by 0.5 eV on average, and was about as often too wide as too narrow.", "r²SCAN+U can choose the wrong magnetic order, or give one to a crystal that really has none."], "values": {"mean_charges_e": {"Li": 0.9, "Fe": 1.87, "Cr": 1.88, "O": -1.28}, "charges_of_unlike_sites_e": {"Fe1": 1.92, "Fe2": 1.82}, "mean_basin_volumes_Å3": {"Li": 2.8, "Fe": 8.4, "Cr": 7.5, "O": 12.4}}, "structure": {"cell": {"a": 10.091, "b": 5.9, "c": 5.881, "beta": 124.89}, "sites": [["Li", "2a", 0, 0, 0], ["Fe", "4e", 0.25, 0.25, 0], ["Fe", "4i", 0.3774, 0, 0.6144], ["Cr", "2c", 0, 0, 0.5], ["O", "4i", 0.2424, 0, 0.7506], ["O", "4i", 0.2482, 0, 0.2278], ["O", "8j", 0.009, 0.2382, 0.7465]], "relaxed_in": "r²SCAN+U (U = 2.5 eV on Fe and 1 eV on Cr)", "starting_structure": "a calculated one from the Materials Project"}, "ground_state": {"method": "r²SCAN+U", "program": "our DFT code", "energy_above_hull_meV_per_atom": 13, "magnetic_order": "ferrimagnetic"}, "run_times": {"this_property": ["Our DFT code, r²SCAN+U single point with Bader charges (14 atoms, 300 k-points, spin-polarised): 61 s on 16 vCPUs (Intel Xeon)."]}}